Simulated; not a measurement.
{"formula": "ScTaIr2Sb2", "space_group": "Pmn2_1", "property": "effective masses", "method": {"name": "r²SCAN without spin–orbit coupling or phonons, as the bare bands' conductivity masses, averaged over each edge's carriers at 300 K", "program": "The DFT code and BoltzTraP2 26.3.1", "known_error": "In our tests against HSE06 with spin–orbit coupling, r²SCAN's mean masses were 8% off for the electrons of 12 semiconductors and 13% off for the holes of nine, which were mostly too light."}, "notes": ["A carrier's mass is the harmonic mean over directions.", "The distance to the next band is the least at one k-point, among the states within 0.1 eV of the edge.", "Spin–orbit coupling on its heavy atoms can change the masses markedly.", "Values are capped at 50 mₑ. A heavier mass is only rough, and the interpolation's noise can make it far too light.", "Coordinates of k are in the reciprocal axes of the conventional cell.", "The remaining notes are on the crystal's structure and ground state.", "With spin–orbit coupling a gap in r²SCAN is usually too narrow, so it needn't be nearer the real one than the gap without."], "caution": "Some of these results are doubtful; see the notes after them.", "structure": {"cell": {"a": 4.419, "b": 8.841, "c": 6.244}, "sites": [["Sc", "2a", 0, 0.1243, 0], ["Ta", "2a", 0, 0.623, 0.013], ["Ir", "2a", 0, 0.3865, 0.2726], ["Ir", "2a", 0, 0.8612, 0.2415], ["Sb", "2a", 0, 0.12, 0.4972], ["Sb", "2a", 0, 0.6315, 0.5181]], "relaxed_in": "r²SCAN", "starting_structure": "a calculated one from the Open Quantum Materials Database"}, "values": {"electron_mass_mₑ": 0.65, "electron_masses_by_direction_mₑ": {"along c": 0.46, "along a": 0.71, "along b": 0.97}, "electron_density_of_states_mass_mₑ": 1.0, "effective_density_of_conduction_states_at_300_K_per_cm3": 2.6e+19, "conduction_bottom_at": "near k = (0.44, 0, 0)", "distance_to_the_next_conduction_band_eV": 0.0, "hole_mass_mₑ": 0.64, "hole_masses_by_direction_mₑ": {"along a": 0.3, "along c": 0.71, "along b": "over 50"}, "hole_density_of_states_mass_mₑ": 1.5, "effective_density_of_valence_states_at_300_K_per_cm3": 4.8e+19, "valence_top_at": "zone-boundary point k = (0, 0.5, 0)", "distance_to_the_next_valence_band_eV": 0.26}, "ground_state": {"method": "r²SCAN", "program": "dft", "energy_above_hull_meV_per_atom": 0, "magnetic_order": "none"}, "notes_on_the_results": {"notes": ["Holes, whose edge lies at the zone-boundary point k = (0, 0.5, 0): 0.30 mₑ along a, 0.71 along c and 94 along b, with a harmonic mean of 0.64. Their density-of-states mass, with all bands and valleys, is 1.54 mₑ. At the edge's own wavevector, the next band lies 0.58 eV lower. Among the states within 0.1 eV of the edge, that vertical distance falls to about 0.26 eV.", "HSE06 puts the valence top at Γ, so the holes' masses may differ from these.", "With spin–orbit coupling the valence top is at Γ, so the holes' masses may differ from these.", "The remaining notes are on the crystal's structure and ground state.", "Without spin–orbit coupling, a narrow gap in r²SCAN of a compound of Sb, Te, Hg or Tl can be too wide as well as too narrow."]}, "run_times": {"this_property": ["r²SCAN single point with band energies, 2 runs (12 atoms, 96 k-points): 19 s (bands at 1 k-point) and 34 s (bands at 48 k-points) on 4 vCPUs (AMD EPYC).", "r²SCAN single point with band energies, 5 runs (12 atoms, 96 k-points): from 23 s (bands at 209 k-points) to 32 s (bands at 320 k-points) on 16 vCPUs (AMD EPYC), summing to 2.2 min.", "BoltzTraP2, band interpolation and Boltzmann transport (12 atoms, 5 bands, 719 irreducible k-points): 18 s on 4 vCPUs (Intel Xeon).", "Together these used 40 vCPU-minutes."]}}